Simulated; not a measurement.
{"formula": "YMg2Ga6", "space_group": "P6/mmm", "property": "electric field gradients and quadrupole couplings", "method": {"name": "r²SCAN", "program": "dft", "known_error": "In our tests on 74 crystals, 83 quadrupole couplings of various elements lay typically 10% from the measured ones, and within 25% four times in five, though small ones can be far off."}, "notes": ["The gradients are for atoms at rest. Vzz is the tensor's principal value of largest size. A coupling is the size of eQVzz/h, for the isotope's tabulated quadrupole moment Q (Stone, IAEA, INDC(NDS)-0833, 2021)."], "caution": "Some of these results are doubtful; see the notes after them.", "structure": {"cell": {"a": 7.633, "c": 3.375}, "sites": [["Y", "1a", 0, 0, 0], ["Mg", "2c", "1/3", "2/3", 0], ["Ga", "6k", 0.3375, 0, 0.5]], "relaxed_in": "r²SCAN", "starting_structure": "a calculated one from the Alexandria database"}, "values": {"sites": {"Y": {"Vzz_1e21_V_per_m2": -1.33, "asymmetry": 0.0}, "Mg": {"Vzz_1e21_V_per_m2": -0.15, "asymmetry": 0.0, "isotope": "25Mg", "quadrupole_coupling_size_MHz": 0.736, "highest_NQR_line_MHz": 0.221}, "Ga": {"Vzz_1e21_V_per_m2": -6.08, "asymmetry": 0.98, "isotope": "69Ga", "quadrupole_coupling_size_MHz": 25.1, "highest_NQR_line_MHz": 14.4}}}, "ground_state": {"method": "r²SCAN", "program": "dft", "energy_above_hull_meV_per_atom": 85, "magnetic_order": "none"}, "notes_on_the_results": {"notes": ["By Löwdin's projections, Ga's p orbital along the axis of Vzz holds 0.84 electrons, and the two across it 0.80 each on average. These counts move charge from anions to cations, so they compare only between sites with like neighbours, and to about 0.03 electron. In our tests an imbalance of under 0.2 electron followed the gradient poorly.", "At Y and Mg, a coarser mesh of k-points may change the gradient by up to a quarter, or by 0.04 × 10²¹ V/m² where it is small.", "Where the asymmetry is near 1, Vzz's sign and axis say little."]}, "run_times": {"this_property": ["r²SCAN single point with electric field gradients (9 atoms, 2,904 k-points): 12 s on 16 vCPUs (AMD EPYC).", "r²SCAN single point with electric field gradients (9 atoms, 1,539 k-points): 23 s on 4 vCPUs (AMD EPYC).", "r²SCAN single point (9 atoms, 735 k-points): 22 s on 4 vCPUs (AMD EPYC).", "Together these used 6.2 vCPU-minutes."]}}